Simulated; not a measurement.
{"material": "Pm-3m YPd₃(111) on Pnnm Ti₂Se(010)", "family": "joints between two conductors", "design": {"substrate": "Ti2Se", "film": "YPd3", "fit": 1}, "method": "One abrupt interface between two stoichiometric slabs in vacuum, at 0 K, with the film strained to the substrate. Indices are on the axes of each space group's standard setting. Each crystal was relaxed beforehand in r²SCAN+rVV10 in VASP. The learned potential PET-MAD ranked its faces and endings, and with D3 chose the arrangement, and but for magnetic metals and some other magnets set the film's thinning and inner displacements and each slab's far face, which DFT holds as they are. r²SCAN+rVV10 in our DFT code (PAW, 480 eV, dipole correction) relaxed up to 6 Å on each side of the interface, and the same atoms of each slab alone, for up to three pairs of endings. The values are those of the pair with the highest work of separation less the cost of its two cuts, which is the potential's less what the bare slabs gain in DFT.", "check_against_measurements": {"summary": "The works were compared with published values for 30 pairs. The 6 pairs of solid elements, whose values rest on estimated surface energies, were 0.27 J/m² off (root mean square), but the 24 of a metal on a carbide, nitride or boride, mostly measured as liquid drops and then raised by 28% (the median by which the solid metals' calculated surface energies exceed their liquids' measured surface tensions), were 1.3 J/m² too high on average, and their differences hardly beat predicting none (1.15 against 1.26 J/m²). The work functions of 41 faces, nearly all of elements, were 0.31 eV off, and 0.11 eV too low on average. Works between other compounds, and the distance, are unchecked. About a fifth of the library was added after this comparison: most of its magnets, ordered alloys and semimetals, every crystal of over 24 atoms, and those with Pr, Nd or a noble gas.", "properties": {"work of separation": {"bar": "missed, with an error in a change of 1.18 J/m², against a bar of 0.45 and 1.44 for predicting no change", "least_change_taken_as_resolved": "1.45 J/m²"}, "contact potential": {"bar": "missed, with an error in a change of 0.41 eV, against a bar of 0.30 and 0.82 for predicting no change", "least_change_taken_as_resolved": "0.45 eV"}}}, "warnings": ["Only those faces of Ti₂Se that have small cells were tried, so it may have one of lower energy.", "Nothing tests how far the two crystals would react in time, or whether this interface could be grown. Other faces, endings or oxygen contents can give very different values."], "caution": "Some of these results are doubtful; see the notes after them.", "substrate": {"formula": "Ti2Se", "space_group": "Pnnm", "lattice_lengths_A": [11.706, 14.487, 3.431], "face": "(010)", "cells_in_the_ending": 1, "outer_planes_before_relaxing": "TiSe, Ti at 0.5 Å, Ti at 0.8 Å, TiSe at 1.3 Å", "on_the_relaxed_bare_face": "each element's outermost atom lies at a depth of 0.0 Å for Se and 0.2 Å for Ti", "bare_work_function_eV": 3.73}, "film": {"formula": "YPd3", "space_group": "Pm-3m", "lattice_lengths_A": [4.083, 4.083, 4.083], "face": "(111)", "cells_in_the_ending": 1, "outer_planes_before_relaxing": "YPd₃, YPd₃ at 2.4 Å", "on_the_relaxed_bare_face": "each element's outermost atom lies at a depth of 0.0 Å for Y and 0.0 Å for Pd", "note": "The lattice lengths are the unstrained crystal's, and the bare levels the strained film's.", "bare_work_function_eV": 4.13}, "fit": "4 cells of YPd₃(111) on 3 of Ti₂Se(010), with [1-21] along [001], in 120.5 Å² and 188 atoms; the film is strained by +2.9% and +1.4% in the plane and −1.6% along its normal", "values": {"work_of_separation_J_per_m2": 2.67, "shortest_distance_across_A": 2.34, "contact_potential_eV": 0.4}, "standard_errors": {}, "definitions": {"work_of_separation_J_per_m2": "The energy to part the interface into two relaxed slabs, with the film still strained.", "shortest_distance_across_A": "The shortest distance between an atom of the substrate and one of the film.", "contact_potential_eV": "The film's work function less the substrate's, on the bare faces that join."}, "search": ["the learned potential PET-MAD, with D3's dispersion, relaxed 30 placings of 3 pairs of endings, and has a work of separation of 2.82 J/m² for this one", "Ti₂Se ends, before relaxing and in one cell of its face, in TiSe, Ti at 0.5 Å, Ti at 0.8 Å, TiSe at 1.3 Å", "YPd₃ ends, before relaxing and in one cell of its face, in YPd₃, YPd₃ at 2.4 Å"], "other_endings": ["in the same DFT with Ti₂Se ending in Se, Ti at 0.6 Å, Ti₂Se at 1.0 Å, Ti at 1.9 Å, which ranks 0.51 J/m² behind: contact potential +0.09 eV and work of separation 2.16 J/m², with a bare work function of 4.04 eV for Ti₂Se and Pd–Se nearest across (its joined cell's furthest atom, of Pd, moved 0.51 Å)", "in the same DFT with Ti₂Se ending in Se, Ti at 0.5 Å, Ti at 1.3 Å, Se at 2.1 Å, which ranks 0.90 J/m² behind: contact potential +0.44 eV and work of separation 1.73 J/m², with a bare work function of 3.69 eV for Ti₂Se and Pd–Ti nearest across (its joined cell's furthest atom, of Pd, moved 3.15 Å; less sure, for a rearranged joined cell)"], "bonding": "shortest distance across 2.34 Å (Pd–Ti, the film's atom first); contacts within 1.17 times their covalent radii and 0.7 Å of both atoms' shortest: Pd–Ti 15.8 per nm² at 2.34–3.18 Å, Pd–Se 4.1 per nm² at 2.48–2.68 Å, Y–Se 3.3 per nm² at 2.88–3.21 Å, Y–Ti 4.1 per nm² at 2.95–3.67 Å", "structure": {"cell_A": [[10.293, 0.0, 0.0], [0.0, 11.706, 0.0], [0.0, 0.0, 38.4]], "symbols": "Se Ti Se Ti Ti Ti Ti Ti Ti Se Ti Se Ti Se Ti Ti Se Ti Se Ti Se Ti Ti Ti Ti Ti Ti Se Ti Se Ti Se Ti Ti Se Ti Se Ti Se Ti Ti Ti Ti Ti Ti Se Ti Se Ti Se Ti Ti Se Ti Se Ti Se Ti Ti Ti Ti Ti Ti Se Ti Se Ti Se Ti Ti Se Ti Se Ti Se Ti Ti Ti Ti Ti Ti Se Ti Se Ti Se Ti Ti Se Ti Se Ti Se Ti Ti Ti Ti Ti Ti Se Ti Se Ti Se Ti Ti Se Ti Y Pd Pd Pd Y Pd Pd Pd Y Pd Pd Pd Y Pd Pd Pd Y Pd Pd Pd Y Pd Pd Pd Y Pd Pd Pd Y Pd Pd Pd Y Pd Pd Pd Y Pd Pd Pd Y Pd Pd Pd Y Pd Pd Pd Y Pd Pd Pd Y Pd Pd Pd Y Pd Pd Pd Y Pd Pd Pd Y Pd Pd Pd Y Pd Pd Pd Y Pd Pd Pd Y Pd Pd Pd", "substrate_atoms": 108, "positions_from_the_learned_potential_A": [[10.29, 9.59, 6.81], [10.29, 0.25, 7.73], [0.0, 2.91, 7.69], [1.71, 4.91, 7.88], [10.29, 7.25, 7.93], [1.72, 9.98, 8.72], [1.72, 1.71, 9.29], [0.0, 4.5, 10.02], [1.72, 6.84, 10.02], [0.0, 8.7, 10.24], [10.29, 11.37, 10.55], [0.0, 2.2, 11.16], [1.72, 9.48, 11.94], [1.71, 5.07, 11.93], [0.0, 6.93, 12.4], [1.72, 1.07, 12.74], [0.0, 10.91, 13.21], [0.0, 3.65, 13.21], [1.72, 8.04, 14.01], [1.72, 5.51, 14.61], [1.72, 2.87, 14.94], [0.0, 1.0, 15.08], [1.72, 10.36, 15.11], [10.28, 7.56, 15.91], [0.0, 4.2, 16.42], [1.72, 1.27, 17.23], [10.28, 10.69, 17.3], [1.69, 8.85, 17.41], [1.7, 6.21, 17.75], [1.69, 3.6, 18.23], [0.06, 8.17, 19.29], [10.24, 0.75, 19.12], [1.71, 10.66, 19.53], [0.04, 4.8, 19.72], [1.7, 6.58, 20.53], [1.7, 2.1, 20.29], [3.43, 9.59, 6.81], [3.43, 0.25, 7.73], [3.43, 2.91, 7.69], [5.14, 4.91, 7.88], [3.43, 7.25, 7.93], [5.15, 9.98, 8.72], [5.15, 1.71, 9.29], [3.43, 4.5, 10.02], [5.15, 6.84, 10.02], [3.43, 8.7, 10.24], [3.43, 11.37, 10.55], [3.43, 2.2, 11.16], [5.15, 9.48, 11.94], [5.15, 5.07, 11.93], [3.43, 6.93, 12.4], [5.15, 1.07, 12.74], [3.43, 10.91, 13.21], [3.43, 3.65, 13.21], [5.15, 8.04, 14.01], [5.15, 5.51, 14.61], [5.15, 2.87, 14.94], [3.43, 1.0, 15.08], [5.15, 10.36, 15.11], [3.43, 7.57, 15.9], [3.42, 4.18, 16.42], [5.18, 1.31, 17.25], [3.44, 10.68, 17.31], [5.15, 8.84, 17.47], [5.15, 6.2, 17.64], [5.15, 3.67, 18.24], [3.33, 8.13, 19.19], [3.5, 0.75, 19.16], [5.19, 10.57, 19.75], [3.33, 4.82, 19.65], [5.14, 6.53, 20.17], [5.16, 2.36, 20.34], [6.86, 9.59, 6.81], [6.86, 0.25, 7.73], [6.86, 2.91, 7.69], [8.58, 4.91, 7.88], [6.86, 7.25, 7.93], [8.58, 9.98, 8.72], [8.58, 1.71, 9.29], [6.86, 4.5, 10.02], [8.58, 6.84, 10.02], [6.86, 8.7, 10.24], [6.86, 11.37, 10.55], [6.86, 2.2, 11.16], [8.58, 9.48, 11.94], [8.58, 5.07, 11.93], [6.86, 6.93, 12.4], [8.58, 1.07, 12.74], [6.86, 10.91, 13.21], [6.86, 3.65, 13.21], [8.58, 8.04, 14.01], [8.58, 5.51, 14.61], [8.58, 2.87, 14.94], [6.86, 1.0, 15.08], [8.58, 10.36, 15.11], [6.87, 7.57, 15.92], [6.86, 4.2, 16.42], [8.56, 1.31, 17.24], [6.87, 10.7, 17.34], [8.59, 8.84, 17.48], [8.59, 6.22, 17.74], [8.58, 3.67, 18.22], [6.88, 8.2, 19.28], [6.89, 0.75, 19.27], [8.61, 10.53, 19.76], [6.91, 4.78, 19.76], [8.62, 6.6, 20.38], [8.64, 2.39, 20.34], [10.21, 0.65, 31.59], [7.64, 5.04, 31.53], [10.19, 3.58, 31.53], [7.64, 2.12, 31.53], [6.76, 0.65, 29.28], [9.35, 2.1, 29.28], [6.75, 3.58, 29.28], [9.35, 10.91, 29.28], [8.48, 3.57, 26.97], [0.76, 10.89, 26.97], [8.48, 0.65, 26.97], [0.76, 2.11, 26.97], [10.21, 0.58, 24.72], [7.61, 5.01, 24.64], [10.18, 3.64, 24.67], [7.65, 2.07, 24.67], [6.83, 0.56, 22.42], [9.67, 2.09, 22.44], [7.01, 3.31, 22.26], [9.51, 10.93, 22.17], [10.21, 6.5, 31.59], [7.64, 10.89, 31.53], [10.19, 9.43, 31.53], [7.64, 7.97, 31.53], [6.76, 6.5, 29.28], [9.35, 7.95, 29.28], [6.75, 9.43, 29.28], [9.35, 5.05, 29.28], [8.48, 9.43, 26.97], [0.76, 5.04, 26.97], [8.48, 6.5, 26.97], [0.76, 7.96, 26.97], [10.19, 6.53, 24.58], [7.63, 10.84, 24.62], [10.19, 9.41, 24.58], [7.63, 8.0, 24.66], [6.71, 6.6, 22.55], [9.25, 8.21, 22.22], [7.01, 9.64, 21.9], [9.21, 4.82, 22.23], [5.07, 3.58, 31.59], [2.49, 7.96, 31.53], [5.05, 6.5, 31.53], [2.49, 5.04, 31.53], [1.62, 3.58, 29.28], [4.2, 5.02, 29.28], [1.61, 6.5, 29.28], [4.2, 2.13, 29.28], [3.33, 6.5, 26.97], [5.9, 2.11, 26.97], [3.33, 3.57, 26.97], [5.9, 5.04, 26.97], [5.06, 3.54, 24.65], [2.41, 8.07, 24.78], [5.02, 6.49, 24.69], [2.47, 5.05, 24.81], [1.72, 4.03, 22.5], [4.68, 4.55, 21.87], [3.12, 6.61, 22.69], [3.96, 1.98, 22.43], [5.07, 9.43, 31.59], [2.49, 2.11, 31.53], [5.05, 0.65, 31.53], [2.49, 10.9, 31.53], [1.62, 9.43, 29.28], [4.2, 10.88, 29.28], [1.61, 0.65, 29.28], [4.2, 7.98, 29.28], [3.33, 0.65, 26.97], [5.9, 7.96, 26.97], [3.33, 9.43, 26.97], [5.9, 10.89, 26.97], [5.02, 9.41, 24.52], [2.38, 2.14, 24.67], [5.05, 0.62, 24.64], [2.48, 10.87, 24.62], [1.7, 9.18, 22.3], [4.11, 11.03, 22.21], [1.67, 0.55, 22.28], [4.59, 8.58, 21.47]], "relaxed_positions_A": [[10.29, 9.59, 6.81], [10.29, 0.25, 7.73], [0.0, 2.91, 7.69], [1.71, 4.91, 7.88], [10.29, 7.25, 7.93], [1.72, 9.98, 8.72], [1.72, 1.71, 9.29], [0.0, 4.5, 10.02], [1.72, 6.84, 10.02], [0.0, 8.7, 10.24], [10.29, 11.37, 10.55], [0.0, 2.2, 11.16], [1.72, 9.48, 11.94], [1.71, 5.07, 11.93], [0.0, 6.93, 12.4], [1.72, 1.07, 12.74], [0.0, 10.91, 13.21], [0.0, 3.65, 13.21], [1.72, 8.04, 14.01], [1.72, 5.51, 14.61], [1.72, 2.87, 14.94], [0.0, 1.0, 15.08], [1.72, 10.36, 15.11], [10.28, 7.56, 15.91], [0.0, 4.17, 16.43], [1.73, 1.26, 17.21], [10.27, 10.69, 17.3], [1.69, 8.84, 17.42], [1.69, 6.2, 17.76], [1.7, 3.58, 18.25], [0.05, 8.18, 19.3], [10.25, 0.76, 19.12], [1.69, 10.62, 19.58], [0.06, 4.78, 19.76], [1.7, 6.59, 20.54], [1.69, 2.08, 20.33], [3.43, 9.59, 6.81], [3.43, 0.25, 7.73], [3.43, 2.91, 7.69], [5.14, 4.91, 7.88], [3.43, 7.25, 7.93], [5.15, 9.98, 8.72], [5.15, 1.71, 9.29], [3.43, 4.5, 10.02], [5.15, 6.84, 10.02], [3.43, 8.7, 10.24], [3.43, 11.37, 10.55], [3.43, 2.2, 11.16], [5.15, 9.48, 11.94], [5.15, 5.07, 11.93], [3.43, 6.93, 12.4], [5.15, 1.07, 12.74], [3.43, 10.91, 13.21], [3.43, 3.65, 13.21], [5.15, 8.04, 14.01], [5.15, 5.51, 14.61], [5.15, 2.87, 14.94], [3.43, 1.0, 15.08], [5.15, 10.36, 15.11], [3.43, 7.57, 15.9], [3.42, 4.15, 16.43], [5.18, 1.3, 17.26], [3.45, 10.68, 17.33], [5.15, 8.83, 17.49], [5.13, 6.19, 17.66], [5.15, 3.64, 18.27], [3.31, 8.15, 19.24], [3.48, 0.75, 19.18], [5.18, 10.56, 19.87], [3.32, 4.8, 19.72], [5.11, 6.54, 20.2], [5.1, 2.37, 20.42], [6.86, 9.59, 6.81], [6.86, 0.25, 7.73], [6.86, 2.91, 7.69], [8.58, 4.91, 7.88], [6.86, 7.25, 7.93], [8.58, 9.98, 8.72], [8.58, 1.71, 9.29], [6.86, 4.5, 10.02], [8.58, 6.84, 10.02], [6.86, 8.7, 10.24], [6.86, 11.37, 10.55], [6.86, 2.2, 11.16], [8.58, 9.48, 11.94], [8.58, 5.07, 11.93], [6.86, 6.93, 12.4], [8.58, 1.07, 12.74], [6.86, 10.91, 13.21], [6.86, 3.65, 13.21], [8.58, 8.04, 14.01], [8.58, 5.51, 14.61], [8.58, 2.87, 14.94], [6.86, 1.0, 15.08], [8.58, 10.36, 15.11], [6.87, 7.58, 15.91], [6.87, 4.16, 16.43], [8.54, 1.31, 17.24], [6.86, 10.71, 17.39], [8.57, 8.84, 17.5], [8.6, 6.22, 17.75], [8.58, 3.66, 18.27], [6.87, 8.22, 19.33], [6.89, 0.78, 19.32], [8.64, 10.54, 19.9], [6.89, 4.81, 19.78], [8.63, 6.59, 20.41], [8.72, 2.37, 20.39], [10.25, 0.66, 31.65], [7.67, 5.05, 31.59], [10.23, 3.59, 31.6], [7.67, 2.13, 31.59], [6.8, 0.66, 29.34], [9.38, 2.11, 29.34], [6.79, 3.59, 29.34], [9.38, 10.92, 29.34], [8.51, 3.58, 27.03], [0.79, 10.9, 27.03], [8.51, 0.66, 27.03], [0.79, 2.12, 27.03], [10.24, 0.6, 24.8], [7.64, 5.03, 24.69], [10.2, 3.65, 24.73], [7.67, 2.08, 24.72], [6.85, 0.57, 22.48], [9.61, 2.09, 22.53], [7.03, 3.32, 22.26], [9.54, 10.93, 22.25], [10.25, 6.51, 31.65], [7.67, 10.9, 31.59], [10.23, 9.44, 31.6], [7.67, 7.98, 31.59], [6.8, 6.51, 29.34], [9.38, 7.96, 29.34], [6.79, 9.44, 29.34], [9.38, 5.06, 29.34], [8.51, 9.44, 27.03], [0.79, 5.05, 27.03], [8.51, 6.51, 27.03], [0.79, 7.97, 27.03], [10.22, 6.54, 24.67], [7.68, 10.84, 24.66], [10.23, 9.41, 24.64], [7.65, 8.0, 24.71], [6.72, 6.6, 22.59], [9.3, 8.16, 22.3], [7.07, 9.63, 21.96], [9.24, 4.85, 22.3], [5.1, 3.59, 31.65], [2.53, 7.97, 31.59], [5.08, 6.51, 31.6], [2.53, 5.05, 31.59], [1.65, 3.59, 29.34], [4.24, 5.03, 29.34], [1.64, 6.51, 29.34], [4.23, 2.14, 29.34], [3.36, 6.51, 27.03], [5.94, 2.12, 27.03], [3.36, 3.58, 27.03], [5.94, 5.05, 27.03], [5.1, 3.54, 24.72], [2.46, 8.07, 24.83], [5.05, 6.5, 24.73], [2.52, 5.06, 24.86], [1.72, 3.99, 22.59], [4.68, 4.56, 21.95], [3.09, 6.63, 22.73], [3.99, 1.97, 22.51], [5.1, 9.44, 31.65], [2.53, 2.12, 31.59], [5.08, 0.66, 31.6], [2.53, 10.91, 31.59], [1.65, 9.44, 29.34], [4.24, 10.89, 29.34], [1.64, 0.66, 29.34], [4.23, 7.99, 29.34], [3.36, 0.66, 27.03], [5.94, 7.97, 27.03], [3.36, 9.44, 27.03], [5.94, 10.9, 27.03], [5.07, 9.44, 24.6], [2.41, 2.16, 24.75], [5.1, 0.63, 24.7], [2.51, 10.88, 24.69], [1.74, 9.22, 22.38], [4.11, 11.04, 22.27], [1.66, 0.6, 22.35], [4.65, 8.59, 21.52]], "largest_force_eV_per_A": 0.022}, "notes_on_the_results": {"warnings": ["The joined cell has rearranged, moving an atom of Pd in YPd₃ by 1.5 Å, and another search could end elsewhere."]}, "run_times": ["structure search with the learned potential PET-MAD and D3 (188 atoms): 365 s on 16 vCPUs (AMD EPYC).", "r²SCAN+rVV10 relaxation of a slab in our DFT code, 7 runs (80 to 188 atoms): 97 to 842 s each on 16 vCPUs (AMD EPYC, Intel Xeon).", "r²SCAN+rVV10 single point of a slab in our DFT code, 3 runs (188 atoms): 461 to 625 s each on 60 vCPUs (Intel Xeon).", "r²SCAN+rVV10 single point of a slab in our DFT code, 4 runs (80 to 108 atoms): 246 to 446 s each on 16 vCPUs (Intel Xeon)."]}